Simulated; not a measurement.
{"formula": "MoSi", "space_group": "P4/nmm", "property": "surface energy and work function", "of": {"face": "(0 0 1)", "termination": "Si, with Mo at 1.25 Å beneath it as cut"}, "method": {"name": "r²SCAN on a slab", "program": "dft", "known_error": "In our r²SCAN tests, work functions were 0.2 eV too low on average and up to 0.7 (37 faces of 16 crystals), and five elements' mean surface energies within 21% of measurement; compounds' are untested."}, "notes": ["The surface stress is rough: in our test on one face of a metal, it went from 0.8 to 1.9 N/m with the mesh and the thickness.", "The cut breaks 39.5 Si–Si (2.64 Å) and 19.8 Mo–Si (2.63 Å) bonds per nm², for the two new faces together.", "The slab is bare and stoichiometric. A learned potential (PET-OMat) chose its cut and starting positions, from which r²SCAN relaxed it. A reconstruction may have been missed, and no other thickness was tried."], "structure": {"origin_choice": 2, "cell": {"a": 3.181, "c": 5.503}, "sites": [["Mo", "2c", 0.25, 0.25, 0.1478], ["Si", "2c", 0.25, 0.25, 0.6251]], "relaxed_in": "r²SCAN", "starting_structure": "a calculated one from the Alexandria database", "slab": {"atoms": 12, "thickness_A": 16.5, "surface_cell": {"a": 3.18, "b": 3.18, "gamma": 90.0}}}, "values": {"surface_energy_J_per_m2": 2.27, "work_function_eV": 4.33, "tensile_surface_stress_averaged_over_directions_N_per_m": 0.2, "outer_atoms_move_out_from_slab_middle_A": {"Si": -0.13}}, "ground_state": {"method": "r²SCAN", "program": "dft", "energy_above_hull_meV_per_atom": 57, "magnetic_order": "none"}, "run_times": {"this_property": ["The learned potential PET-OMat, first guess at the structure, which DFT may not use (4 atoms): 10 s on 4 vCPUs (AMD EPYC).", "The learned potential PET-OMat, screening and relaxations of candidate slabs, 3 runs (at most 112 atoms): from 21 s (1 face) to 1.7 min (14 faces) on 16 vCPUs (AMD EPYC), summing to 2.4 min.", "r²SCAN relaxation in a fixed cell (12 atoms, 144 k-points, cell with vacuum, 6 steps): 16 s on 4 vCPUs (AMD EPYC 9R45).", "r²SCAN relaxation in a fixed cell, 3 runs (cell with vacuum): from 19 s (20 atoms, 84 k-points, 7 steps) to 39 s (40 atoms, 48 k-points, 6 steps) on 16 vCPUs (AMD EPYC), summing to 83 s.", "r²SCAN single point, 5 runs: from 11 s (4 atoms, 3,468 k-points) to 27 s (8 atoms, 1,785 k-points) on 4 vCPUs, summing to 91 s.", "r²SCAN single point, 3 runs (cell with vacuum): from 19 s (20 atoms, 170 k-points) to 39 s (40 atoms, 85 k-points) on 16 vCPUs (AMD EPYC), summing to 82 s.", "Together these used 91 vCPU-minutes.", "These runs were for 4 cuts of its faces together."]}}